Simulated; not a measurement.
{"formula": "Co2In9", "space_group": "P2_1/c", "property": "electric field gradients and quadrupole couplings", "method": {"name": "r²SCAN", "program": "dft", "known_error": "In our tests on 74 crystals, 83 quadrupole couplings of various elements lay typically 10% from the measured ones, and within 25% four times in five, though small ones can be far off."}, "notes": ["The gradients are for atoms at rest. Vzz is the tensor's principal value of largest size. A coupling is the size of eQVzz/h, for the isotope's tabulated quadrupole moment Q (Stone, IAEA, INDC(NDS)-0833, 2021). A site's number counts its element's sites in the structure's order.", "Spin–orbit coupling is left out, which can move the gradients at and beside In. In our tests it moved some heavy elements' by next to nothing, and Bi's in Bi₂Se₃ by over half.", "The remaining notes are on the crystal's structure and ground state.", "r²SCAN puts the magnetic metals Cr, Fe and Co too low in energy beside many of their compounds, so one that has been made can seem unstable, most of all where that element is among its competing phases."], "caution": "Some of these results are doubtful; see the notes after them.", "structure": {"cell": {"a": 6.946, "b": 6.958, "c": 9.611, "beta": 93.11}, "sites": [["Co", "4e", 0.258, 0.124, 0.8358], ["In", "2a", 0, 0, 0], ["In", "4e", 0.0815, 0.6981, 0.225], ["In", "4e", 0.22, 0.128, 0.5531], ["In", "4e", 0.3899, 0.6896, 0.4953], ["In", "4e", 0.4095, 0.0296, 0.2716]], "relaxed_in": "r²SCAN", "starting_structure": "a guess, made by putting other elements into another crystal's structure, and relaxing or resizing it with learned potentials"}, "values": {"sites": {"Co": {"Vzz_1e21_V_per_m2": -1.19, "asymmetry": 0.75, "isotope": "59Co", "quadrupole_coupling_size_MHz": 12.1, "highest_NQR_line_MHz": 2.43}, "In1": {"Vzz_1e21_V_per_m2": -21.9, "asymmetry": 0.11, "Vzz_axis": "towards a neighbouring Co", "isotope": "115In", "quadrupole_coupling_size_MHz": 409, "highest_NQR_line_MHz": 68.2}, "In2": {"Vzz_1e21_V_per_m2": -14.6, "asymmetry": 0.75, "Vzz_axis": "at 22° to its shortest bond (to Co)", "isotope": "115In", "quadrupole_coupling_size_MHz": 273, "highest_NQR_line_MHz": 43.4}, "In3": {"Vzz_1e21_V_per_m2": -14.9, "asymmetry": 0.26, "Vzz_axis": "at 28° to its shortest bond (to Co)", "isotope": "115In", "quadrupole_coupling_size_MHz": 279, "highest_NQR_line_MHz": 46.2}, "In4": {"Vzz_1e21_V_per_m2": -6.25, "asymmetry": 0.81, "Vzz_axis": "at 19° to its shortest bond (to Co)", "isotope": "115In", "quadrupole_coupling_size_MHz": 117, "highest_NQR_line_MHz": 18.4}, "In5": {"Vzz_1e21_V_per_m2": -14.3, "asymmetry": 0.42, "Vzz_axis": "at 19° to its shortest bond (to Co)", "isotope": "115In", "quadrupole_coupling_size_MHz": 268, "highest_NQR_line_MHz": 44.0}}}, "ground_state": {"method": "r²SCAN", "program": "dft", "energy_above_hull_meV_per_atom": 41, "magnetic_order": "none"}, "notes_on_the_results": {"notes": ["By Löwdin's projections, In1's p orbital along the axis of Vzz holds 0.83 electrons, and the two across it 0.60 each on average; In2's p orbital along the axis of Vzz holds 0.75 electrons, and the two across it 0.59 each on average; In3's p orbital along the axis of Vzz holds 0.79 electrons, and the two across it 0.61 each on average. These counts move charge from anions to cations, so they compare only between sites with like neighbours, and to about 0.03 electron. In our tests such counts followed large changes of a gradient, but not always those of about 10%.", "At Co, a coarser mesh of k-points may change the gradient by up to a quarter, or by 0.04 × 10²¹ V/m² where it is small.", "Where the asymmetry is near 1, Vzz's sign and axis say little."]}, "run_times": {"this_property": ["r²SCAN single point with electric field gradients, 2 runs (22 atoms): 37 s (200 k-points) and 68 s (420 k-points) on 16 vCPUs (Intel Xeon).", "r²SCAN single point (22 atoms, 200 k-points): 72 s on 16 vCPUs (Intel Xeon).", "Together these used 47 vCPU-minutes."]}}